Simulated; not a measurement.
{"formula": "BaCe2CuSe5", "space_group": "I4/mcm", "property": "orbital make-up of the electronic states", "method": {"name": "r²SCAN+rVV10, with Löwdin's projections of the states", "program": "our DFT code", "known_error": "In our tests on 61 crystals, our DFT code and VASP agreed within 0.05 eV on a centre and 1 point on a share nine times in ten, but another choice of orbitals often changes a share by 10 to 60% of itself, and typically moves a centre by 0.1 eV, or by 0.3 for an early metal's d and 0.7 for a metal's p."}, "notes": ["Our DFT code projects the states on free atoms' orbitals, made orthogonal by Löwdin's method, and our own script averages over energy, so counts and shares are approximate.", "A shell's centre is the mean energy of the middle 80% of its filled states, over all its element's atoms, and its marks are the means around their 10% and 90% points. Its count includes its share of the bonds, so a formally empty shell has one too.", "Energies are from the valence-band top, and states are counted down to −12 eV, or −17 for Ba 5p, Ce 5d and Se 4p. A shell may have gaps between its marks, so its centre is a mean and needn't be a level. Weight in a distant band can pull a mark far out, and the centre too.", "The shares of the highest filled and the lowest empty state are means over any states that are degenerate with them. Those within 0.3 eV can differ, since a flatter band nearby can outweigh that state.", "The rest of the states lies in shells that aren't named, such as most elements' outer s, or in no orbital, as between the atoms. Most metals' empty p shells aren't projected on, so their neighbours' counts and shares take in part of that weight.", "The empty d shell of Ba is projected on for the shares, and not for the counts.", "The d shells of Ba and Ce are wide enough to take in part of the neighbours' states, so their weight in the filled states can be too high.", "These states are calculated without spin–orbit coupling, which would split Ba 5p, Ce 4f and Se 4p.", "The remaining notes are on the crystal's structure and ground state.", "r²SCAN leaves the 4f electron of trivalent Ce at the Fermi level, which can make an insulator a metal. A partly filled 4f shell has several states in r²SCAN, and a calculation can end in one that is up to 0.1 eV per atom above the lowest.", "Beside the open 4f shell of trivalent Ce, Eu or Yb, the gap in r²SCAN+rVV10 usually opens at the 4f levels, and was 4 to 8 times too narrow in our tests on five oxides.", "r²SCAN+rVV10 can choose the wrong magnetic order, or give one to a crystal that really has none."], "caution": "The crystal's structure or ground state is in some doubt; see the notes after the results.", "structure": {"cell": {"a": 8.033, "c": 14.025}, "sites": [["Ba", "4a", 0, 0, 0.25], ["Ce", "8h", 0.1571, 0.6571, 0], ["Cu", "4b", 0, 0.5, 0.25], ["Se", "4c", 0, 0, 0], ["Se", "16l", 0.1524, 0.6524, 0.3659]], "relaxed_in": "r²SCAN+rVV10", "starting_structure": "a calculated one from the Alexandria database"}, "values": {"filled_shells": {"Ba 5p": {"electrons_per_atom": 6.0, "centre_eV": -13.02, "lower_mark_eV": -13.6, "upper_mark_eV": -12.2}, "Ce 5d": {"electrons_per_atom": 2.0, "centre_eV": null, "lower_mark_eV": null, "upper_mark_eV": -1.1}, "Ce 4f": {"electrons_per_atom": 1.1, "centre_eV": -0.66, "lower_mark_eV": -2.4, "upper_mark_eV": -0.1}, "Cu 3d": {"electrons_per_atom": 9.7, "centre_eV": -2.09, "lower_mark_eV": -3.5, "upper_mark_eV": -0.6}, "Se 4p": {"electrons_per_atom": 4.7, "centre_eV": -2.64, "lower_mark_eV": -4.3, "upper_mark_eV": -0.8}}, "shares_within_0.3_eV_of_the_valence_band_top_percent": {"Ce 4f": 54, "Se 4p": 27, "Cu 3d": 12, "Ce 5d": 4, "Ba 5d": 1, "the rest": 2}, "shares_within_0.3_eV_of_the_conduction_band_bottom_percent": {"Ce 4f": 86, "Se 4p": 9, "Cu 3d": 2, "Ce 5d": 1, "Ba 5d": 1, "the rest": 1}, "shares_of_the_highest_filled_state_percent": {"Se 4p": 63, "Cu 3d": 23, "Ce 4f": 6, "Ba 5d": 3, "Ce 5d": 3, "the rest": 2}, "shares_of_the_lowest_empty_state_percent": {"Ce 4f": 93, "Se 4p": 3, "Ce 5d": 2, "Ba 5d": 1, "Cu 3d": 1, "the rest": 1}}, "ground_state": {"method": "r²SCAN+rVV10", "program": "our DFT code", "energy_above_hull_meV_per_atom": 18, "magnetic_order": "antiferromagnetic", "kind_of_order_is_decided_in_this_method": false}, "notes_on_the_results": {"notes": ["Part of Ce 5d lies far down, among the s bands, which pull its lower mark down to −11.8 eV, and can pull its centre too, which comes out at −3.75 eV, so neither is given as a value.", "The highest energy at which Ba 5p holds most of the states is −13.02 eV, with no empty range between that and the next filled states.", "The remaining notes are on the crystal's structure and ground state.", "The magnetic order is undecided, since the states that were compared may fill their orbitals differently."]}, "run_times": {"this_property": ["Our DFT code, r²SCAN+rVV10 single point with density of states, 2 runs (36 atoms, 48 k-points, 12×12×12 k-mesh for the density of states, spin-polarised): 54 to 56 min each on 16 vCPUs (Intel Xeon).", "Of these, the runs added for the analysis of the shells (methods run: r²SCAN+rVV10) used 14 vCPU-hours.", "Of these, the runs added for the analysis of the band edges (methods run: r²SCAN+rVV10) used 15 vCPU-hours.", "A calculation may also rest on runs that weren't added for it."]}}